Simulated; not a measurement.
{"film": "amorphous In–Ga–Zn oxide (In:Ga:Zn = 4:1:1)", "defect": "an oxygen vacancy", "method": "Plane-wave PAW DFT in VASP 6.6.1, with the potentials In_d, Ga_d_GW, Zn, O and H, at 450 eV, in a periodic amorphous cell of about 72 metal atoms, made self-consistent at the one k-point (¼, ¼, ¼). Each run begins with a rough one in PBEsol, which in a charged cell gives a BRMIX warning, as it starts from neutral atoms. Every run is a single point at a structure that r²SCAN relaxed in our DFT code, in a cell that a learned potential had quenched. A defect's structure is a minimum from a search about one site. It needn't be the lowest there, nor its charge the stable one. The cell has one defect for about 100 O, and a uniform background cancels any charge. Its O are matched to the perfect film's by the least movement, which also names any vacant site, and a distance from the defect is from the nearest of that site and its H. r²SCAN and LAK are meta-GGAs, and HSE06 is a screened hybrid. A quadrupole coupling, as NMR sees it, is C_Q = eQV_zz/h, where V_zz is the largest principal value in size of the electric field gradient at the nucleus, with the atoms at rest and no spin. η is that tensor's asymmetry, from 0 to 1, and near 1 the sign of C_Q means little. Q is 2.85783 for ²H, −25.58 for ¹⁷O, 772 for ¹¹⁵In, 107 for ⁷¹Ga and 122 for ⁶⁷Zn, in mb (Pyykkö, Mol. Phys. 116, 1328, 2018), the last good to 8%. The cores are frozen, so their polarisation is left out. The atoms described are any H, any hydroxyl's O, the nearest metal to any H on metal and, where electrons are trapped, the nearby metal or pair of metals whose spheres gain most s electrons in r²SCAN. Beside an H, those must also match the metals that hold the electrons in our DFT code. If that leaves no O or no metal, the most changed one is added, which is that within 4 Å whose 1s level the defect moves most, up or down. In, Ga and Zn count as bonded to O within 2.65, 2.35 and 2.5 Å, and to H within 2.45, 2.2 and 2.25, and H to O within 1.3.", "film's_making": "The film is modelled by 7 cubic, periodic and stoichiometric cells of 174 atoms, with no surface and no hydrogen of their own. A learned potential cooled each from a melt, at 10 K/ps from 1,900 to 700 K, at no pressure. 1 more of this film's cells was dropped for beginning to crystallise. r²SCAN relaxed the cells to zero pressure, though a cube keeps a shear stress of about 1 GPa, and aged them: it put a vacancy (neutral, and +2) or a proton at each O, or a hydride beside each metal atom, relaxed, undid that and relaxed again, and kept any form that was over 0.04 eV lower with no O–O or metal–metal bond. A wider search can still find lower ones. A sputtered or ALD film isn't made so, and its structure may differ.", "known_errors": "Against PySCF's r²SCAN with all electrons in 11 small molecules, the gradients at In, Ga and Zn were on average 10 to 12% too small with the usual potentials, and 2 to 4% with semicore ones, which free the next s and p shells. With either they were about 4% too small at O, and 3% too large at H. In four cells of amorphous InGaZnO₄, semicore potentials raised In's by 10%, Ga's by 9% and Zn's by 4%. No value here is corrected for that. In five defects' cells with the usual potentials, a cutoff of 600 eV or four k-points moved an element's in r²SCAN by under 1% on average. No larger cell was tried, and no second code has repeated a film.", "lab_check": "Against seven measured couplings of Zn, Ga and O in crystalline oxides and hydroxides, r²SCAN's median miss was 20%, which misses our bar of 15%, LAK's 20% and HSE06's 18%. r²SCAN's were 20 to 26% too small at three Ga, 43% at the one Zn, and up to 17% too large at three O. With semicore potentials, which we tried afterwards, its median miss was 18%. We found none at In or H, or in a film.", "series": "Quadrupole couplings: oxygen vacancies in amorphous In–Ga–Zn oxide (In:Ga:Zn = 4:1:1)", "cell": {"name": "cell 7, site 164", "atoms_with_no_defect": "In48 Ga12 Zn12 O102", "side_Å": 13.24, "film's_density_g/cm³": 6.37}, "charge": "+2", "metals_about_the_vacant_site_in_the_perfect_film": "In2GaZn", "atoms_within_4_Å_of_the_defect_or_described_below,_by_their_numbers_in_this_cell,_xyz_in_Å": "the vacant site: 0.00 0.00 0.00; O 78: 0.44 -0.96 1.69; Zn 60: -0.33 0.84 1.99; Ga 58: 1.94 -1.01 0.69; O 148: -2.00 0.77 1.01; In 37: -2.24 -1.08 0.08; In 8: 1.10 2.08 -0.84; O 97: 2.45 0.50 -0.35; O 89: -1.04 -1.88 -1.43; O 160: 0.97 2.11 1.51; O 92: -0.97 2.76 -1.05; O 147: 2.07 -2.21 -0.73; Ga 50: -2.44 2.06 -0.21; Zn 69: 0.48 -3.19 -1.24; O 103: -1.97 -2.51 1.59; O 153: -3.16 0.81 -1.45; O 127: 1.53 -0.77 -3.33; O 144: 1.30 1.96 -2.93; In 13: -0.72 -1.91 3.23; Ga 49: -1.51 -1.60 -3.17; O 128: -1.20 0.22 3.69; In 28: 3.21 -0.60 -2.14; O 111: -1.06 0.06 -3.85", "about_this_form": ["A wider search in r²SCAN has since found a lower form at this site and charge.", "The perfect film here is a lower form of the cell, to which the search for this defect led.", "The film doesn't go back once this defect is undone, so its changes include a lasting rearrangement."], "nuclei": [{"nucleus": "¹⁷O of atom 89", "is": "the most changed O within 4 Å", "neighbours_(and_how_many_O_each_metal_has)": "Ga at 1.83 Å (4 O), Zn at 2.02 Å (4 O), In at 2.09 Å (5 O)", "from_the_defect_Å": 2.58, "in_the_perfect_film": "Ga at 1.81 Å (4 O), Zn at 1.96 Å (4 O), In at 2.11 Å (6 O)", "moved_from_there_Å": 0.32, "in_the_perfect_film_in_r²SCAN": {"C_Q_MHz": 5.51, "η": 0.08}, "C_Q_MHz": {"r²SCAN": 5.77, "LAK": 5.3, "HSE06": 6.05}, "η": {"r²SCAN": 0.51, "LAK": 0.53, "HSE06": 0.51}}, {"nucleus": "⁶⁷Zn of atom 60", "is": "the most changed metal within 4 Å", "neighbours": "O at 1.87, 1.94, 1.98 and 2.01 Å; nearest metal In at 3.05 Å", "from_the_defect_Å": 2.19, "in_the_perfect_film": "O at 1.85, 1.95, 2.03 and 2.05 Å; nearest metal Ga at 2.81 Å", "moved_from_there_Å": 0.18, "in_the_perfect_film_in_r²SCAN": {"C_Q_MHz": 33.4, "η": 0.74}, "C_Q_MHz": {"r²SCAN": -20.7, "LAK": -21.1, "HSE06": -21.8}, "η": {"r²SCAN": 0.8, "LAK": 0.8, "HSE06": 0.76}}], "other_atoms_within_4_Å": {"columns": "the atom (and its neighbours), its distance from the defect in Å, C_Q in MHz in the perfect film in r²SCAN, the same here in r²SCAN, LAK and HSE06, and η here in r²SCAN", "rows": ["O 78 (InGaZn, was In2Ga) 1.99 5.70 -5.00 -4.69 -5.26 0.95", "Ga 58 (4 O) 2.29 19.3 16.9 16.9 17.7 0.88", "O 148 (InGaZn, was InGa2Zn) 2.37 -2.51 3.40 3.11 3.60 0.64", "In 37 (5 O, was 6 O) 2.49 -143 118 116 124 0.97", "In 8 (5 O, was 6 O) 2.50 -145 177 173 185 0.62", "O 97 (In3Ga) 2.53 2.05 2.66 2.54 2.73 0.71", "O 160 (In3Zn) 2.77 3.17 3.56 3.33 3.71 0.71", "O 92 (In2Ga) 3.11 5.32 5.45 5.06 5.74 0.33", "O 147 (InGaZn2) 3.11 2.96 -2.86 -2.78 -2.92 0.98", "Ga 50 (4 O) 3.20 17.7 13.5 13.5 14.1 0.37", "Zn 69 (4 O) 3.46 12.9 -13.2 -13.4 -13.6 0.45", "O 103 (In2Ga) 3.57 5.60 5.32 4.96 5.56 0.14", "O 153 (In2GaZn) 3.57 2.23 2.91 2.77 3.03 0.10", "O 127 (InGaZn) 3.75 5.02 5.11 4.77 5.31 0.47", "O 144 (InGaZn) 3.76 5.24 5.25 4.92 5.43 0.62", "In 13 (6 O) 3.82 -154 151 149 160 0.66", "Ga 49 (4 O) 3.86 -10.2 10.5 10.4 10.7 0.81", "O 128 (In2GaZn) 3.89 -2.26 -1.90 -1.86 -1.97 0.13", "In 28 (6 O) 3.90 -173 -187 -186 -198 0.62", "O 111 (Ga2Zn) 4.00 5.14 5.01 4.62 5.22 0.79"]}, "run_times": ["r²SCAN ground state, with core levels and field gradients, in VASP, 2 runs (173 to 174 atoms): 690 to 695 s each on 16 vCPUs (AMD EPYC, Intel Xeon).", "LAK ground state, with core levels and field gradients, in VASP (173 atoms): 755 s on 16 vCPUs (AMD EPYC).", "HSE06 ground state, with core levels and field gradients, in VASP (173 atoms): 3,125 s on 16 vCPUs (AMD EPYC)."]}